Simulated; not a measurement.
{"formula": "LaOF", "space_group": "P4/nmm", "property": "surface energy and band edges", "of": {"face": "(1 0 0)", "termination": "half a plane of LaOF, with LaOF at 2.04 Å beneath it as cut"}, "method": {"name": "r²SCAN on a slab, with HSE06 for the band edges that are marked so", "program": "dft", "known_error": "In our tests on ten faces, ionisation energies were on average 0.4 eV off in HSE06 and 0.8 in r²SCAN, and up to 1.1 and 1.7 too low (MgO), and seven faces' affinities 0.3 and 0.4 eV off on average, and up to 0.9 and 1.2; the surface energy is untested."}, "notes": ["The band edges are the crystal's own, and leave out the face's states in the gap.", "The cut leaves half of one plane on each side, and a face that ends in a whole plane can have very different values.", "The cut breaks 8.4 La–F (2.63 Å) and 8.4 La–O (2.39 Å) bonds per nm², for the two new faces together.", "The slab is bare and stoichiometric. A learned potential (PET-OMat) chose its cut and starting positions, from which r²SCAN relaxed it, with its middle held. A reconstruction may have been missed.", "The remaining notes are on the crystal's structure and ground state.", "The gap in r²SCAN is typically 20 to 30% too narrow, by our tests."], "caution": "Some of these results are doubtful; see the notes after them.", "structure": {"origin_choice": 2, "cell": {"a": 4.076, "c": 5.827}, "sites": [["La", "2c", 0.25, 0.25, 0.2156], ["O", "2a", 0.75, 0.25, 0], ["F", "2b", 0.75, 0.25, 0.5]], "relaxed_in": "r²SCAN", "starting_structure": "a calculated one from the Materials Project", "slab": {"atoms": 72, "thickness_A": 24.5, "surface_cell": {"a": 4.08, "b": 11.65, "gamma": 90.0}}}, "values": {"surface_energy_J_per_m2": 0.84, "ionisation_energy_eV": 5.32, "electron_affinity_eV": 0.27, "ionisation_energy_hse06_eV": 5.96, "electron_affinity_hse06_eV": -0.4, "gap_at_face_eV": 4.44, "filled_surface_states_above_valence_top_eV": 0.13, "empty_surface_states_below_conduction_bottom_eV": 0.48, "tensile_surface_stress_averaged_over_directions_N_per_m": 1.0, "outer_atoms_move_out_from_slab_middle_A": {"O": -0.11, "La": -0.21, "F": -0.1}}, "ground_state": {"method": "r²SCAN", "program": "dft", "energy_above_hull_meV_per_atom": 0, "magnetic_order": "none"}, "notes_on_the_results": {"notes": ["The lowest of the face's empty states lies only 0.75 eV under the vacuum level, and so may reach well outside the face.", "Another cut of this face gives 0.92 J/m²."]}, "run_times": {"this_property": ["The learned potential PET-OMat, first guess at the structure, which DFT may not use (6 atoms): 8 s on 4 vCPUs (AMD EPYC).", "The learned potential PET-OMat, screening and relaxations of candidate slabs, 3 runs (at most 128 atoms): from 32 s (1 face) to 2.1 min (12 faces) on 16 vCPUs, summing to 3.3 min.", "r²SCAN relaxation in a fixed cell, 2 runs (cell with vacuum): 23 s (18 atoms, 16 k-points, 4 steps) and 50 s (30 atoms, 12 k-points, 5 steps) on 4 vCPUs.", "r²SCAN relaxation in a fixed cell, 6 runs (cell with vacuum): from 13 s (24 atoms, 16 k-points, 4 steps) to 73 s (72 atoms, 8 k-points, 5 steps) on 16 vCPUs (AMD EPYC), summing to 3.0 min.", "r²SCAN single point, 12 runs: from 2 s (6 atoms, 5×5×5 k-mesh) to 82 s (30 atoms, 15 k-points, cell with vacuum) on 4 vCPUs, summing to 4.4 min.", "r²SCAN single point, 4 runs (cell with vacuum): from 15 s (36 atoms, 20 k-points) to 55 s (72 atoms, 10 k-points) on 16 vCPUs (AMD EPYC), summing to 1.9 min.", "r²SCAN single point with band energies, 4 runs (cell with vacuum): from 18 s (24 atoms, 25 k-points, bands at 39 k-points) to 2.4 min (72 atoms, 10 k-points, bands at 21 k-points) on 16 vCPUs (AMD EPYC), summing to 4.0 min.", "r²SCAN single point with band energies (6 atoms, 64 k-points, bands at 1 k-point): 5 s on 4 vCPUs (AMD EPYC).", "HSE06 single point with band energies (6 atoms, 64 k-points, bands at 4 k-points): 7 s on 16 vCPUs (AMD EPYC).", "HSE06 single point, 4 runs (cell with vacuum): from 78 s (18 atoms, 9 k-points) to 29 min (48 atoms, 6 k-points) on 16 vCPUs (AMD EPYC), summing to 41 min.", "Together these used 15 vCPU-hours.", "These runs were for 4 cuts of its faces together."]}}